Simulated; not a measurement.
{"formula": "YCu3Pd4O12", "space_group": "Im-3", "property": "optical response and colour of a metal", "method": {"name": "r²SCAN+U (U = 3 eV on Cu)", "program": "dft", "known_error": "In our tests on 21 metals, its reflectance near 633 nm missed the measured one by 4 percentage points in the median, but by 19 to 28 in copper, TiN and AuAl₂, and in an earlier test by 38 in VN."}, "notes": ["The spectrum is that of independent particles, without local fields or spin–orbit coupling. The free electrons' damping isn't calculated, but taken as 0.1 eV. The transitions between bands are smeared by 0.1 eV, and their lifetimes, which would smooth peaks and dips, are left out.", "A reflectance is a flat surface's at normal incidence, and the colour is that of its mirror reflection in daylight. They and ε are means over polarisations. The film is free-standing and has that mean ε, and the sunlight is AM1.5G. The sphere is far smaller than the wavelength, and a value for a range is a mean over photon energy.", "These are the figures of the magnetic order that is given, and can change much with that order. The plasma energy and colour can be far off if the moments are false.", "The lowest plasmon is taken as the first energy at which ε₁ rises through zero with an ε₂ under 2, or under 5 if that zero is sharp. The strongest peak of energy loss can lie far higher.", "The remaining notes are on the crystal's structure and ground state.", "r²SCAN+U can choose the wrong magnetic order, or give one to a crystal that really has none."], "caution": "The crystal's structure or ground state is in some doubt; see the notes after the results.", "values": {"unscreened_plasma_energy_of_free_electrons_eV": 2.13, "lowest_plasmon_eV": 0.65, "interband_onset_eV": null, "width_of_clear_window_above_plasmon_eV": 0.0, "reflectance_percent": {"450 nm": 41, "550 nm": 40, "633 nm": 37, "650 nm": 37}, "permittivity_at_633_nm": {"ε1": 9.9, "ε2": 10}, "interband_ε2": {"0.5 eV": 4.6, "0.75 eV": 0.52, "1 eV": 1.5, "1.25 eV": 6.2, "1.5 eV": 9.2, "2 eV": 10, "3 eV": 10, "5 eV": 4.8}, "colour_CIELAB": {"L*": 69, "a*": -2, "b*": -3, "C*": 4}, "sunlight_absorbed_by_an_opaque_piece_percent": 63, "daylight_through_a_10_nm_film_percent": 34, "absorption_of_a_small_sphere_in_water_um2_per_um3": {"400 to 700 nm": 14, "700 to 1350 nm": 3.2}, "mean_interband_ε2_from_800_to_2500_nm": 3.9}, "structure": {"cell": {"a": 7.491}, "sites": [["Y", "2a", 0, 0, 0], ["Cu", "6b", 0, 0.5, 0.5], ["Pd", "8c", 0.25, 0.25, 0.25], ["O", "24g", 0, 0.1656, 0.2996]], "relaxed_in": "r²SCAN+U (U = 3 eV on Cu)", "starting_structure": "a calculated one from the Alexandria database"}, "ground_state": {"method": "r²SCAN+U", "program": "dft", "energy_above_hull_meV_per_atom": 51, "magnetic_order": "ferromagnetic", "kind_of_order_is_decided_in_this_method": false}, "notes_on_the_results": {"notes": ["With the transitions between bands, the lowest plasmon lies at 0.65 eV, where the mean ε₁ rises through zero and ε₂, with the free electrons' part, is 2.8. With such a loss a zero counts only if its width is under a fifth of its energy, and this one's width is 0.12 eV, which depends on the assumed damping.", "Up to 8 eV, the mean ε₂ of the transitions between bands has a local peak of 14 at 2.5 eV. It is already over 1 at 0.3 eV, the lowest energy that is looked at, so no onset is given. But it falls under 1 higher up. Counting only energies below 5 eV, it stays there longest from 0.67 eV, and that stretch ends at 0.95 eV. It is over 1 at the plasmon, so no clear window, in which it would stay under 1, opens there.", "Between 0.5 and 5 eV, a small sphere of it in water absorbs with its most prominent peak at 0.60 eV, where its cross-section for each volume is 15 μm² per μm³ and ε is −2.5 + 4.1i. By 5 eV that cross-section has risen further, to 71. The sphere's plasmon needs ε₁ near −3.5 and a small ε₂.", "The remaining notes are on the crystal's structure and ground state.", "The magnetic order is undecided, since the lowest states are too close to rank with confidence.", "The crystal comes out as a metal with its U, which suits insulators: a U favours moments, and an order of charges or orbitals that would open a gap can be missed."]}, "run_times": {"this_property": ["r²SCAN+U single point with independent-particle optics (20 atoms, 8×8×8 k-mesh, 206 bands, k·p interpolation between the k-points, spin-polarised): 1.8 min on 16 vCPUs (Intel Xeon)."]}}